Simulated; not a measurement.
{"what": "The passage of one Mo atom through monolayer h-BN with a single N vacancy.", "series": ["Metals through monolayer h-BN with a single N vacancy (the metal changes)", "Mo through openings in monolayer h-BN (the opening changes)"], "method": "Plane-wave PAW DFT in our DFT code, with a smooth cutoff about 510 eV, Gaussian smearing of 0.01 eV, a dipole correction and a search for lower electronic states at each minimum and top. Structures, and every value that names no other method, are from r²SCAN+rVV10 on Γ alone, at its own lattice constant. The values of HSE06+rVV10, rev-vdW-DF2, RPBE are single points at those structures, and not their own minima or saddles. HSE06's rVV10 has our DFT code's own fitted damping. RPBE has no dispersion. The periodic cell is neutral, with one guest, and the sheet free-standing, with no substrate, metal film or field. Energies are static, with no zero-point or thermal terms, and with collinear spin and no spin–orbit coupling.", "search": "The learned potential PET-MAD-S 1.6 proposed the structures: it dropped the atom on up to ten spots of each face (or of one, where they're alike) and put it at 16 random places in the sheet, all within 2.3 Å of the defect's middle, and relaxed 15 ways through, of which 1 had its minima relaxed in DFT. The minima and tops given here were then relaxed in r²SCAN+rVV10, with every atom free and the cell fixed, the tops by a climbing elastic band. The atom was also dropped into the widest channel in r²SCAN+rVV10 itself. The path is the lowest over all those hops, which may be joined through copies by symmetry. Hops that looked far lower than the highest weren't climbed. No path was tried on which the atom stays behind in place of one of the sheet's, so a lower route may exist.", "lab_check": "The barriers are unchecked, as we found no measured one for a metal's passage through a known opening. Against related measurements, mostly on supported sheets or bulk crystals, r²SCAN+rVV10 missed two of our marks. Taking a top under the free atom's energy plus 0.3 eV as passable, it gave 4 of 5 reported outcomes (3 of them inferred with DFT's help), but not the only one that was blocked, Au at bilayer silica. For K on graphene it gave a binding 46% (0.46 eV) stronger, and a height just over 7% lower, than those on graphite, against marks of 25% and 7%. It met our marks on 6 bond lengths in graphene's holes (1.2% off on average; 4 are EXAFS fits of N-doped carbon powders) and on adatoms' sites and magnetism (5 of 6 right, but not Co's site).", "known_errors": "The search can miss a lower path or minimum. A second one, with other random starts and twice the effort, moved 5 of 58 random cases' barriers by over 0.1 eV: one down by 0.4 eV (53%), and four up by 8 to 14%. Another learned potential led DFT to a barrier over 0.1 eV lower in 2 of 27 (by 4 to 5%), and to such a deeper minimum in 1 of 28 (by 7% of its binding). Cells about twice as large moved 10 barriers by 0.05 eV on average (1.5% of their mean, but 45% of the smallest), and their binding energies by up to 7%, though the cases that depend most on the k-mesh weren't among them. In 4 cases VASP, on the same structures, differed by up to 0.02 eV in the barrier (at most 8%) and up to 0.13 eV in the binding energy (29% of that one).", "definitions": "A minimum counts if the guest has pulled none of the sheet's atoms from its place and lies within 3.1 Å of the defect's axis, or else only where no other was found. A landing is the lowest such one that an atom dropped from that side relaxed into, which can lie within the sheet, or at which the proposed paths stopped at over 0.5 Å from the middle on that side, if the way from there has the same top. A barrier is the path's top over that landing, so it leaves out the energy to get away again afterwards. The binding energy is the free atom's and the empty sheet's, less that of the deepest minimum that counts, which needn't lie on the path. A height is over the sheet's middle plane, as that lies about the atom. The solid metal is bcc Mo.", "empty_sheet": {"cell": "B36N35", "unstrained_lattice_constant_A": 2.499, "faces_are_alike": false, "widest_straight_channel_radius_to_the_nuclei_A": 1.39, "buckling_A": 0.49, "cell_moment_muB": {"r²SCAN+rVV10": 1.0, "HSE06+rVV10": 1.0, "rev-vdW-DF2": 1.0, "RPBE": 1.0}, "highest_filled_and_lowest_empty_level_from_the_upper_vacuum_eV": {"r²SCAN+rVV10": [-3.67, -2.22], "HSE06+rVV10": [-3.92, -2.13]}, "about": "This is the lowest form that was found from starts near the plain cut. One whose atoms have hopped to other sites could be lower.", "largest_move_as_the_opening_relaxed_A": 0.35}, "free_atom_moment_muB": {"r²SCAN+rVV10": 6.0, "HSE06+rVV10": 6.0, "rev-vdW-DF2": 6.0, "RPBE": 6.0}, "outcome": "In r²SCAN+rVV10 the cell's moment is 3 μB at the upper landing and 1 at the top, so the barrier assumes that the spin changes freely on the way.", "energies": {"barrier_from_above_eV": {"r²SCAN+rVV10": 3.17, "HSE06+rVV10": 3.3, "rev-vdW-DF2": 2.95, "RPBE": 3.16}, "barrier_from_below_eV": {"r²SCAN+rVV10": 3.17, "HSE06+rVV10": 3.3, "rev-vdW-DF2": 2.95, "RPBE": 3.17}, "binding_energy_eV": {"r²SCAN+rVV10": 3.62, "HSE06+rVV10": 3.72, "rev-vdW-DF2": 4.06, "RPBE": 3.27}, "top_over_the_free_atom_eV": {"r²SCAN+rVV10": -0.44, "HSE06+rVV10": -0.42, "rev-vdW-DF2": -1.1, "RPBE": -0.1}, "deepest_minimum_over_the_solid_metal_eV": {"r²SCAN+rVV10": 2.37}, "top_over_the_solid_metal_eV": {"r²SCAN+rVV10": 5.55}, "deepest_minimum_over_an_adatom_on_the_perfect_sheet_eV": {"r²SCAN+rVV10": -3.37, "HSE06+rVV10": -3.49, "rev-vdW-DF2": -3.8, "RPBE": -3.4}, "top_over_an_adatom_on_the_perfect_sheet_eV": {"r²SCAN+rVV10": -0.19, "HSE06+rVV10": -0.19, "rev-vdW-DF2": -0.85, "RPBE": -0.23}}, "agreement": {"barrier_from_above": "The 4 functionals span 0.35 eV (11% of r²SCAN+rVV10's value), and agree on the sign.", "binding_energy": "The 4 functionals span 0.79 eV (22% of r²SCAN+rVV10's value), and agree on the sign.", "top_over_the_free_atom": "The 4 functionals span 1.00 eV (227% of r²SCAN+rVV10's value), and agree on the sign."}, "rates": {"about": "log₁₀ of the passages a second of an atom at the upper landing, by Arrhenius's law with an assumed, and not calculated, attempt frequency of 10¹³ per second. It leaves out getting away on the far side, and the atom's leaving by easier ways.", "at_100_C": {"r²SCAN+rVV10": -29.8, "HSE06+rVV10": -31.6, "rev-vdW-DF2": -26.8, "RPBE": -29.7, "spread_in_decades": 4.7}, "at_400_C": {"r²SCAN+rVV10": -10.7, "HSE06+rVV10": -11.7, "rev-vdW-DF2": -9.1, "RPBE": -10.7, "spread_in_decades": 2.6}}, "landing_from_above": {"height_A": 1.75, "nearest_neighbours_A": {"B": [2.13, 2.13, 2.13]}, "guest_hirshfeld_moment_muB": 2.46, "guest_bader_charge_e": 0.28, "largest_move_of_a_sheet_atom_A": 0.94, "cell_moment_muB": {"r²SCAN+rVV10": 3.0, "HSE06+rVV10": 3.0, "rev-vdW-DF2": 3.0, "RPBE": 3.0}, "highest_filled_and_lowest_empty_level_from_the_upper_vacuum_eV": {"r²SCAN+rVV10": [-4.41, -2.68], "HSE06+rVV10": [-4.77, -2.49]}}, "landing_from_below": {"height_A": -1.75, "nearest_neighbours_A": {"B": [2.13, 2.13, 2.13]}, "guest_hirshfeld_moment_muB": 2.46, "guest_bader_charge_e": 0.28, "largest_move_of_a_sheet_atom_A": 0.76, "cell_moment_muB": {"r²SCAN+rVV10": 3.0, "HSE06+rVV10": 3.0, "rev-vdW-DF2": 3.0, "RPBE": 3.0}, "highest_filled_and_lowest_empty_level_from_the_upper_vacuum_eV": {"r²SCAN+rVV10": [-4.86, -3.14], "HSE06+rVV10": [-5.27, -3.0]}}, "top_of_the_path": {"height_A": 0.64, "nearest_neighbours_A": {"B": [1.92, 2.01, 2.35, 2.41], "N": [1.97, 2.24, 2.36]}, "guest_hirshfeld_moment_muB": 1.19, "guest_bader_charge_e": 0.84, "sheet_bonds_opened": ["B–N from 1.48 to 3.19 Å"], "largest_move_of_a_sheet_atom_A": 1.3, "cell_moment_muB": {"r²SCAN+rVV10": 1.0, "HSE06+rVV10": 1.0, "rev-vdW-DF2": 1.0, "RPBE": 1.0}, "highest_filled_and_lowest_empty_level_from_the_upper_vacuum_eV": {"r²SCAN+rVV10": [-4.34, -2.81], "HSE06+rVV10": [-4.79, -2.49]}, "energy_of_bending_the_sheet_alone_eV": 6.27}, "path": {"about": "From above to below, in r²SCAN+rVV10. Energies count from the landing from above, and the images' include the smearing's entropy.", "steps": [{"minimum_eV": 0.0, "height_A": 1.75, "nearest_neighbours_A": {"B": [2.13, 2.13, 2.13]}}, {"hop": "climbed", "top_eV": 3.17, "images_height_A": [1.75, 1.57, 1.39, 1.08, 0.64, -0.52, -0.94, -1.48, -1.75], "images_eV": [0.0, 0.89, 2.69, 1.49, 3.17, 2.7, 3.09, 2.0, 0.0], "images_cell_moment_muB": [3.0, 1.0, 1.0, 1.0, 1.0, 1.0, 1.0, 1.0, 3.0], "its_dips_relaxed": [{"minimum_eV": 0.82, "height_A": 0.91, "nearest_neighbours_A": {"B": [1.9, 2.46, 2.47], "N": [1.92, 1.92]}}, {"minimum_eV": 2.7, "height_A": -0.54, "nearest_neighbours_A": {"N": [1.98, 2.17, 2.42], "B": [1.99, 2.06, 2.31, 2.46]}}]}, {"minimum_eV": 0.0, "height_A": -1.75, "nearest_neighbours_A": {"B": [2.13, 2.13, 2.13]}}], "crosses_this_far_from_the_axis_A": 1.0}, "structures": {"about": "Cartesian positions in Å, from r²SCAN+rVV10, of the guest and of 24 of the sheet's atoms about its way.", "cell": [[14.996, 0.0, 0.0], [-7.498, 12.987, 0.0], [0.0, 0.0, 14.0]], "empty": ["B -1.09 0.70 0.12", "B -2.47 2.87 -0.01", "N -1.21 2.15 -0.03", "B 1.24 -3.60 -0.13", "B 0.00 -1.43 -0.35", "N 1.23 -2.14 -0.17", "B 1.09 0.70 0.12", "N 2.39 0.00 0.14", "B 0.00 2.91 -0.05", "N 1.21 2.15 -0.03", "N 0.00 4.34 -0.08", "B 2.47 -1.44 0.01", "N 3.73 -2.16 0.04", "B 3.68 0.71 0.12", "N 4.96 0.00 0.12", "B 2.47 2.87 -0.01", "N 3.72 2.15 0.07", "B -3.68 0.71 0.12", "N -2.39 0.00 0.14", "N -3.72 2.15 0.07", "B -1.24 -3.60 -0.13", "N 0.00 -4.33 -0.15", "B -2.47 -1.44 0.00", "N -1.23 -2.14 -0.17"], "landing_from_above": ["Mo 0.00 0.00 2.07", "B -1.32 0.76 0.59", "B -2.50 2.89 0.05", "N -1.26 2.18 0.24", "B 1.25 -3.61 0.05", "B 0.00 -1.52 0.59", "N 1.25 -2.18 0.24", "B 1.32 0.76 0.59", "N 2.52 0.00 0.25", "B 0.00 2.89 0.18", "N 1.26 2.18 0.24", "N 0.00 4.32 0.01", "B 2.50 -1.44 0.18", "N 3.75 -2.16 0.01", "B 3.75 0.72 0.06", "N 5.00 0.00 -0.05", "B 2.50 2.89 0.06", "N 3.75 2.17 0.02", "B -3.75 0.72 0.06", "N -2.52 0.00 0.25", "N -3.75 2.17 0.01", "B -1.25 -3.61 0.06", "N 0.00 -4.33 0.02", "B -2.50 -1.44 0.19", "N -1.25 -2.18 0.25"], "landing_from_below": ["Mo 0.00 0.00 -2.09", "B -1.32 0.76 -0.60", "B -2.50 2.89 -0.06", "N -1.26 2.18 -0.26", "B 1.25 -3.61 -0.06", "B 0.00 -1.52 -0.60", "N 1.26 -2.18 -0.26", "B 1.32 0.76 -0.60", "N 2.52 0.00 -0.26", "B 0.00 2.89 -0.20", "N 1.26 2.18 -0.26", "N 0.00 4.32 -0.02", "B 2.50 -1.44 -0.20", "N 3.75 -2.16 -0.02", "B 3.75 0.72 -0.06", "N 5.00 0.00 0.05", "B 2.50 2.89 -0.06", "N 3.75 2.17 -0.02", "B -3.75 0.72 -0.06", "N -2.52 0.00 -0.26", "N -3.75 2.17 -0.02", "B -1.25 -3.61 -0.06", "N 0.00 -4.33 -0.02", "B -2.50 -1.44 -0.19", "N -1.26 -2.18 -0.26"], "top_of_the_path": ["Mo 0.90 0.19 0.66", "B -1.18 0.79 -0.24", "B -2.54 2.93 -0.21", "N -1.29 2.24 -0.25", "B 1.26 -3.59 0.43", "B -0.12 -1.55 0.59", "N 1.27 -2.14 0.71", "B 0.70 0.93 -1.10", "N 2.80 -0.07 1.08", "B -0.06 2.97 -0.21", "N 1.15 2.18 -0.32", "N -0.03 4.38 -0.13", "B 2.65 -1.47 0.77", "N 3.81 -2.20 0.39", "B 3.84 0.69 0.46", "N 5.06 -0.02 0.18", "B 2.47 2.83 -0.10", "N 3.72 2.11 0.12", "B -3.71 0.73 -0.26", "N -2.43 0.01 -0.27", "N -3.76 2.18 -0.24", "B -1.27 -3.65 0.17", "N 0.00 -4.33 0.28", "B -2.48 -1.43 -0.09", "N -1.29 -2.21 0.21"]}, "run_times": ["relaxation with r²SCAN+rVV10 in our DFT code (2 atoms): 4 s on 8 vCPUs (AMD EPYC).", "starting structures, relaxed by the learned potential PET-MAD-S 1.6 (71 atoms): 65 s on 4 vCPUs (AMD EPYC).", "r²SCAN+rVV10 relaxations in our DFT code, with searches for lower electronic states, 21 runs (71 to 72 atoms): 63 to 296 s each on 16 vCPUs (AMD EPYC).", "a search for resting places and paths, by the learned potential PET-MAD-S 1.6 (72 atoms): 1,084 s on 8 vCPUs (AMD EPYC).", "r²SCAN+rVV10 climbing elastic band in our DFT code, with a search for lower electronic states at its top (72 atoms): 1,501 s on 16 vCPUs (AMD EPYC).", "single points in our DFT code, with searches for lower electronic states, by r²SCAN+rVV10, rev-vdW-DF2, RPBE, 5 runs (1 to 72 atoms): 44 to 137 s each on 16 vCPUs (AMD EPYC).", "HSE06+rVV10 single point in our DFT code, started from r²SCAN+rVV10's, with searches for lower electronic states, 5 runs (1 to 72 atoms): 12 to 29 s each on one H200.", "single points in our DFT code, with searches for lower electronic states, by r²SCAN+rVV10 (71 atoms): 82 s on 16 vCPUs (AMD EPYC).", "r²SCAN+rVV10 relaxation of the solid metal in our DFT code (1 atoms): 9 s on 8 vCPUs (AMD EPYC)."]}